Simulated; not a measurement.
{"formula": "CuCrP2Se6", "space_group": "C2", "property": "one free layer's structure and bands, and the energy to peel it off the crystal", "method": {"name": "r²SCAN+rVV10, with HSE06 for the gap that is marked so", "program": "dft", "known_error": "Layers with moments or a Hubbard U are all but untested against measurement, and in our tests of r²SCAN+rVV10 on others its exfoliation energies lay within the wide scatter of measurements for three crystals and 35% under the one measurement for a fourth, the gaps of 11 monolayers were on average a fifth narrower than tunnelling spectra give on a substrate (which itself narrows them), and the ionisation energies of three dichalcogenides were within 0.15 eV of the usual values on a substrate, so that with the narrow gaps their affinities came out 0.4 to 0.6 eV too large, while wide-gap BN's ionisation energy was 1.5 eV too small. Those tests were all without HSE06."}, "notes": ["Here k is in the reciprocal vectors of the layer's cell.", "The layer's values leave out spin–orbit coupling.", "The free layer keeps the order of spins that it has within the crystal, and no other was tried.", "The shortest contact between the crystal's layers is Se–Se.", "The layer was relaxed with about 14 Å of vacuum between its images, keeping its symmetry, and wasn't tested for distortions or unstable vibrations. Its cell is converged to about 0.3% by its stress, with any steps made between relaxations in fixed cells.", "The space group and the ground state are the bulk crystal's, as are the sizes of the errors in the later notes, though their warnings about the method hold for the layer too.", "The remaining notes are on the crystal's structure and ground state.", "Without a U, the gap in r²SCAN+rVV10 of a compound with moments on an open d shell can be several times too narrow.", "r²SCAN+rVV10 can choose the wrong magnetic order, or give one to a crystal that really has none."], "caution": "Some of these results are doubtful; see the notes after them.", "structure": {"free_layer": {"layer_group_in_its_standard_setting": "p312", "cell": {"a": 6.206, "b": 6.206, "gamma": 120.0}, "columns": ["element", "x", "y", "height_Å", "moment_within_its_sphere_μB"], "atoms": [["Cu", 0.6667, 0.3333, 0.0, 0.0], ["Cr", 0.3333, 0.6667, 0.0, 2.93], ["P", 0.0, 0.0, -1.099, 0.02], ["P", 0.0, 0.0, 1.099, 0.02], ["Se", 0.0131, 0.3504, -1.631, -0.03], ["Se", 0.3373, 0.9869, -1.631, -0.03], ["Se", 0.6496, 0.6627, -1.631, -0.03], ["Se", 0.0131, 0.6627, 1.631, -0.03], ["Se", 0.3373, 0.3504, 1.631, -0.03], ["Se", 0.6496, 0.9869, 1.631, -0.03]], "relaxed_in": "r²SCAN+rVV10"}, "bulk_crystal": {"cell": {"a": 6.205, "b": 10.751, "c": 6.946, "beta": 106.89}, "sites": [["Cu", "2a", 0, 0, 0], ["Cr", "2a", 0, 0.6597, 0], ["P", "4c", 0.0536, 0.3269, 0.1654], ["Se", "4c", 0.2347, 0.8205, 0.2441], ["Se", "4c", 0.2422, 0.502, 0.246], ["Se", "4c", 0.2383, 0.658, 0.7549]], "relaxed_in": "r²SCAN+rVV10", "starting_structure": "a calculated one from the Materials Project"}}, "values": {"exfoliation_energy_meV_per_Å2": 17.6, "exfoliation_energy_meV_per_atom": 59, "layer_band_gap_eV": 0.96, "layer_gap_is_direct": null, "layer_least_direct_gap_within_one_spin_eV": 0.96, "layer_least_direct_gap_at": "a point 0.5 of the way from Γ to K", "layer_band_gap_hse06_eV": 1.75, "layer_ionisation_energy_eV": 5.26, "layer_electron_affinity_eV": 4.3, "layer_magnetic_order": "ferromagnetic", "layer_net_moment_μB_per_formula_unit": 3.0, "layer_thickness_between_outermost_nuclei_Å": 3.26, "layer_strain_when_freed_percent": 0.0, "layer_spacing_in_the_crystal_Å": 6.65, "shortest_contact_between_layers_Å": 3.9}, "ground_state": {"method": "r²SCAN+rVV10", "program": "dft", "energy_above_hull_meV_per_atom": 0, "magnetic_order": "ferromagnetic", "kind_of_order_is_decided_in_this_method": false}, "notes_on_the_results": {"notes": ["The layer's gap comes out indirect, with its valence top at a point 0.6 of the way from Γ to K and its conduction bottom at a point near k = (0.33, 0.02), but by under 0.1 eV, too little for the method to settle.", "In HSE06, by the DFT code, at the same positions and without spin–orbit coupling, the layer's gap is 1.75 eV. The crystal's gap in HSE06 is 1.37 eV.", "The remaining notes are on the crystal's structure and ground state.", "The magnetic order is undecided, since the lowest states are too close to rank with confidence.", "The gap depends on the order: in r²SCAN+rVV10 and on the same k-points, another state, with opposed spins and no net moment, has a gap that is 0.18 eV wider."]}, "run_times": {"this_property": ["r²SCAN+rVV10 single point, 7 runs (10 atoms, 150 k-points, spin-polarised): 16 to 25 s each on 16 vCPUs (AMD EPYC), summing to 2.4 min.", "r²SCAN+rVV10 single point, 2 runs (10 atoms, 25 k-points, spin-polarised, cell with vacuum): 19 to 39 s each on 4 vCPUs (AMD EPYC).", "r²SCAN+rVV10 relaxation in a fixed cell (10 atoms, 25 k-points, spin-polarised, cell with vacuum, 7 steps): 22 s on 16 vCPUs (AMD EPYC).", "r²SCAN+rVV10 single point with band energies, 2 runs (10 atoms, 25 k-points, spin-polarised, cell with vacuum): 34 s (bands at 48 k-points) and 35 s (bands at 54 k-points) on 16 vCPUs (AMD EPYC).", "HSE06 single point with band energies, 2 runs (10 atoms, spin-polarised): 69 s (36 k-points, bands at 9 k-points) and 74 s (12 k-points, bands at 3 k-points, cell with vacuum) on 16 vCPUs (AMD EPYC).", "Together these used 1.7 vCPU-hours."]}}